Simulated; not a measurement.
{"formula": "Fe6Ti4O15", "space_group": "P-1", "property": "refractive index and optical absorption", "method": {"name": "r²SCAN+U by independent particles, moved to HSE06's gap, without excitons, local fields, phonons or spin–orbit coupling", "program": "dft", "known_error": "We have no test on magnets, and in our tests on 54 other crystals with direct gaps over 1.2 eV, it missed the refractive index measured below the gap by 3% on average."}, "notes": ["In a magnet one shift for all transitions is crude, and those within an ion's own shell, which colour many such crystals, are missing.", "The onsets share the error of HSE06's gap. In our tests on 44 magnetic insulators of 3d metals, HSE06 missed the measured gap, mostly an edge of absorption, by 0.7 eV on average, and was usually too wide.", "Coordinates of k are in the reciprocal axes of the conventional cell.", "The remaining notes are on the crystal's structure and ground state.", "In our tests on oxides, the gap in r²SCAN with a U missed measured ones by 0.5 eV on average, and was about as often too wide as too narrow.", "r²SCAN+U can choose the wrong magnetic order, or give one to a crystal that really has none."], "caution": "Some of these results are doubtful; see the notes after them.", "values": {"refractive_index_at_long_wavelengths": 2.41, "electronic_permittivity": 5.82, "refractive_index_at_589_nm": 2.41, "refractive_index_at_589_nm_by_polarisation": {"at 30° from a": 2.3, "nearly perpendicular to the ab plane": 2.41, "at 53° from b": 2.52}, "birefringence_at_long_wavelengths": 0.201, "birefringence_at_589_nm": 0.227, "abbe_number": null, "onset_of_direct_absorption_at_1_per_μm_eV": 1.36, "onset_above_band_gap_eV": 0.04, "onset_of_direct_absorption_at_10_per_μm_eV": 3.19, "direct_absorption_at_589_nm_per_μm": 1.5, "efficiency_of_an_ideal_solar_cell_0.5_μm_thick_by_direct_absorption_percent": 30.1}, "structure": {"cell": {"a": 7.466, "b": 8.829, "c": 9.115, "alpha": 80.38, "beta": 71.73, "gamma": 67.22}, "sites": [["Fe", "2i", 0.033, 0.1627, 0.4767], ["Fe", "2i", 0.161, 0.2408, 0.7271], ["Fe", "2i", 0.2436, 0.5553, 0.6726], ["Fe", "2i", 0.3419, 0.7559, 0.2726], ["Fe", "2i", 0.3602, 0.6453, 0.9272], ["Fe", "2i", 0.4373, 0.9582, 0.8721], ["Ti", "2i", 0.0701, 0.0392, 0.1272], ["Ti", "2i", 0.1382, 0.3563, 0.0757], ["Ti", "2i", 0.2613, 0.4417, 0.3241], ["Ti", "2i", 0.4611, 0.8414, 0.5219], ["O", "2i", 0.0109, 0.2152, 0.2468], ["O", "2i", 0.0278, 0.5082, 0.2592], ["O", "2i", 0.03, 0.8699, 0.2697], ["O", "2i", 0.1677, 0.5349, 0.9322], ["O", "2i", 0.1731, 0.8795, 0.941], ["O", "2i", 0.1866, 0.1894, 0.9531], ["O", "2i", 0.2203, 0.6062, 0.4447], ["O", "2i", 0.223, 0.9094, 0.4647], ["O", "2i", 0.2334, 0.2688, 0.4675], ["O", "2i", 0.3627, 0.9345, 0.1199], ["O", "2i", 0.3781, 0.2901, 0.1339], ["O", "2i", 0.3953, 0.5816, 0.1371], ["O", "2i", 0.4198, 0.0087, 0.6485], ["O", "2i", 0.4139, 0.314, 0.658], ["O", "2i", 0.4335, 0.6741, 0.6815]], "relaxed_in": "r²SCAN+U (U = 2.5 eV on Fe and 1.4 eV on Ti)", "starting_structure": "a calculated one from the Materials Project"}, "ground_state": {"method": "r²SCAN+U", "program": "dft", "energy_above_hull_meV_per_atom": 13, "magnetic_order": "ferrimagnetic", "kind_of_order_is_decided_in_this_method": false}, "notes_on_the_results": {"notes": ["Every transition is moved up by 0.50 eV, which makes the least direct gap 1.34 eV, as in HSE06. The band gap in HSE06 is 1.32 eV, and without phonons nothing is absorbed between the two.", "The transition across r²SCAN+U's least direct gap, at a point near k = (0.51, 0.44, 0.25), is forbidden or nearly so: its Kane energy 2|p|²/m is under 0.01 eV. The first transition at that point whose mean Kane energy is 1 eV or more lies 2.74 eV higher.", "Some polarisation reaches 1 per μm at 1.34 eV, and at 1.53 eV all of them do, a spread of 0.19 eV. The first polarisation lies at 15° from a and the last at 50° from a, 60° apart.", "Up to 8 eV, the mean ε₂, smoothed by 0.1 eV, has peaks of 2.0 at 1.6 eV and 5.4 at 6.3 eV.", "Light of 589 nm lies above the direct gap, so the index there is the real part of a complex one, which we haven't tested and which can change fast with the wavelength. The mean index rises by 0.3475 from 656 to 486 nm, for an Abbe number of 4.1, which doesn't count, since the crystal absorbs at or near those wavelengths.", "Sunlight (AM1.5G) offers 35.5 mA/cm² above the band gap of 1.32 eV, of which a film 500 nm thick on a mirror, with no reflection at its front, absorbs 32.2. With only the radiative loss of a perfect absorber with that gap, a film's efficiency would be 30.1%.", "The remaining notes are on the crystal's structure and ground state.", "The magnetic order is undecided, since the lowest states are too close to rank with confidence."]}, "run_times": {"this_property": ["HSE06 single point with band energies, 2 runs (50 atoms, 18 k-points, bands at 8 k-points, spin-polarised): 3.4 to 4.5 min each on 32 vCPUs (AMD EPYC).", "PBEsol+U single point, 2 runs (50 atoms, 8 k-points, spin-polarised): 26 to 56 s each on 4 vCPUs.", "PBEsol+U search for the lowest filling of the orbitals (50 atoms, 8 k-points, spin-polarised, light settings): 6.6 min on 16 vCPUs (AMD EPYC).", "r²SCAN+U single point with independent-particle optics (50 atoms, 80 k-points, 475 bands, k·p interpolation between the k-points, spin-polarised): 7.0 min on 16 vCPUs (AMD EPYC).", "r²SCAN+U single point with independent-particle optics (50 atoms, 80 k-points, 1 k-point for the optics, 161 empty bands, spin-polarised): 11 min on 16 vCPUs (AMD EPYC).", "Together these used 11 vCPU-hours."]}}